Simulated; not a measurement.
{"formula": "MgNi5", "space_group": "Cmmm", "property": "relaxed structure and formation energy", "method": {"name": "r²SCAN", "program": "dft", "known_error": "On magnetic metals in our tests, it missed measured formation enthalpies by 0.08 eV per atom and volumes by 2% on average. Its competing phases and elements may have used any of our builds. Put on one zero, their energies agreed within 0.13 meV per atom in nine of ten, but about one magnetic run in fifty ended in another state."}, "notes": ["A learned potential took the relaxation's first steps, and DFT finished it. No distortion of lower symmetry was looked for, except any that an order of spins or orbitals brings, so the crystal may be unstable against one.", "The hull is built from a list of measured and predicted phases of these elements, in the same method. Most of those were relaxed by a learned potential and then loosely by DFT, which in a few left the potential's cell as it was.", "In our tests the cohesive energies of 22 transition metals missed by 0.4 eV per atom on average, and a compound carries its elements' errors in proportion.", "The states at the Fermi level are averaged over about 0.1 eV.", "A label such as Ni1 counts that element's sites, in the structure's order.", "The formation energy is relative to hcp Mg and ferromagnetic fcc Ni.", "r²SCAN can give a metal moments that are too large, or that the real one lacks, and can choose the wrong order."], "structure": {"cell": {"a": 3.565, "b": 10.744, "c": 3.55}, "sites": [["Mg", "2a", 0, 0, 0], ["Ni", "2c", 0.5, 0, 0.5], ["Ni", "4i", 0, 0.3274, 0], ["Ni", "4j", 0, 0.173, 0.5]], "relaxed_in": "r²SCAN", "before_relaxation": {"source": "a calculated one from the Open Quantum Materials Database", "space_group": "Cmmm", "cell": {"a": 3.58, "b": 10.763, "c": 3.555}, "sites": [["Mg", "2a", 0, 0, 0], ["Ni", "2c", 0.5, 0, 0.5], ["Ni", "4i", 0, 0.3287, 0], ["Ni", "4j", 0, 0.1722, 0.5]]}}, "values": {"formation_energy_eV_per_atom": -0.012, "energy_above_hull_meV_per_atom": 72, "cohesive_energy_eV_per_atom": 4.17, "band_gap_eV": 0.0, "states_at_fermi_level_per_eV_per_atom": 0.94, "unenhanced_sommerfeld_coefficient_mJ_per_K2_per_mol_of_atoms": 2.21, "density_g_per_cm3": 7.76, "volume_Å3_per_atom": 11.33, "magnetic_order": "ferromagnetic", "kind_of_order_is_decided_in_this_method": true, "net_moment_μB_per_formula_unit": 2.77, "dimensions_of_bonding": 3, "is_polar": false, "nearest_neighbours_Å": {"Ni–Ni": 2.43, "Mg–Ni": 2.52}, "neighbours": {"Mg": "12 Ni (4 at 2.52 and 8 at 2.57 Å) [cuboctahedron]", "Ni1": "4 Mg at 2.52 Å and 8 Ni (4 at 2.57 and 4 at 2.58 Å) [cuboctahedron]", "Ni2": "10 Ni at 2.43 to 2.57 Å and 2 Mg at 2.57 Å [cuboctahedron]", "Ni3": "10 Ni (4 at 2.43, 4 at 2.52 and 2 at 2.58 Å) and 2 Mg at 2.57 Å [cuboctahedron]"}, "shortest_distances_of_other_pairs_Å": {"Mg–Mg": 3.55}, "lowest_mixture_of_other_formulas": [{"formula": "MgNi2", "space_group": "P6_3/mmc", "share_of_atoms": 0.5, "formation_energy_eV_per_atom": -0.167, "structure_is_from": "the Materials Project"}, {"formula": "Ni", "share_of_atoms": 0.5}], "energy_above_that_mixture_meV_per_atom": 72}, "notes_on_the_results": {"notes": ["Another structure of this formula, one built by analogy with a form of MgPd₅, in space group P-62m, lies 30 meV per atom above the crystal."]}, "run_times": {"relaxation_and_ground_state": ["The learned potential PET-OMat, first guess at the structure, which DFT may not use (6 atoms): 9 s on 4 vCPUs (AMD EPYC).", "r²SCAN single point, 20 runs: from 10 s (6 atoms, 480 k-points, light settings) to 51 s (12 atoms, 288 k-points, spin-polarised, light settings) on 4 vCPUs (Intel Xeon), summing to 9.0 min.", "r²SCAN single point, 13 runs (12 atoms, spin-polarised): from 7 s (240 k-points, light settings) to 33 s (270 k-points, light settings) on 16 vCPUs, summing to 3.6 min.", "r²SCAN relaxation, 2 runs (spin-polarised, 5 steps): 7 s (6 atoms, 576 k-points) and 23 s (12 atoms, 324 k-points) on 16 vCPUs.", "r²SCAN single point with band energies (6 atoms, 1,344 k-points, bands at 485 k-points, spin-polarised): 18 s on 16 vCPUs (Intel Xeon).", "Together these used 1.8 vCPU-hours."]}}